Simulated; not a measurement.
{"formula": "CaPaBr6", "space_group": "C2/m", "property": "one free layer's structure and bands, and the energy to peel it off the crystal", "method": {"name": "r²SCAN+rVV10, with HSE06 for the gap that is marked so", "program": "dft", "known_error": "Layers with moments or a Hubbard U are all but untested against measurement, and in our tests of r²SCAN+rVV10 on others its exfoliation energies lay within the wide scatter of measurements for three crystals and 35% under the one measurement for a fourth, the gaps of 11 monolayers were on average a fifth narrower than tunnelling spectra give on a substrate (which itself narrows them), and the ionisation energies of three dichalcogenides were within 0.15 eV of the usual values on a substrate, so that with the narrow gaps their affinities came out 0.4 to 0.6 eV too large, while wide-gap BN's ionisation energy was 1.5 eV too small. Those tests were all without HSE06."}, "notes": ["Here k is in the reciprocal vectors of the layer's cell.", "The f electrons may fill other orbitals in each run in HSE06 or with spin–orbit coupling, which isn't checked, so those gaps are less sure.", "The layer's other figures leave out spin–orbit coupling.", "The free layer keeps the order of spins that it has within the crystal, and no other was tried.", "The shortest contact between the crystal's layers is Br–Br.", "The layer was relaxed with about 14 Å of vacuum between its images, keeping its symmetry, and wasn't tested for distortions or unstable vibrations. Its cell is converged to about 0.3% by its stress, with any steps made between relaxations in fixed cells.", "The space group and the ground state are the bulk crystal's, as are the sizes of the errors in the later notes, though their warnings about the method hold for the layer too.", "The remaining notes are on the crystal's structure and ground state.", "Few compounds of Pa have been made, so a missing competing phase is likelier than usual.", "A partly filled 5f shell has several states in r²SCAN, and a calculation can end in one that is up to 0.1 eV per atom above the lowest, with another gap and another ranking of the magnetic orders.", "r²SCAN puts the filled 5f levels of protactinium too high and the empty ones too low, so the real gap may be much wider than r²SCAN's, as it was by 1.5 to 2 eV in our tests of three dioxides.", "With spin–orbit coupling a gap in r²SCAN+rVV10 is usually too narrow, so it needn't be nearer the real one than the gap without.", "r²SCAN+rVV10 can choose the wrong magnetic order, or give one to a crystal that really has none."], "caution": "Some of these results are doubtful; see the notes after them.", "structure": {"free_layer": {"layer_group_in_its_standard_setting": "cmmm", "cell": {"a": 7.044, "b": 7.044, "gamma": 107.29}, "columns": ["element", "x", "y", "height_Å", "moment_within_its_sphere_μB"], "atoms": [["Ca", 0.0, 0.0, 0.0, 0.0], ["Pa", 0.5, 0.5, 0.0, 0.97], ["Br", 0.2562, 0.2562, -1.938, -0.02], ["Br", 0.7438, 0.7438, -1.938, -0.02], ["Br", 0.2543, 0.7457, 0.0, -0.01], ["Br", 0.7457, 0.2543, 0.0, -0.01], ["Br", 0.2562, 0.2562, 1.938, -0.02], ["Br", 0.7438, 0.7438, 1.938, -0.02]], "relaxed_in": "r²SCAN+rVV10"}, "bulk_crystal": {"cell": {"a": 7.051, "b": 11.718, "c": 7.032, "beta": 107.21}, "sites": [["Ca", "2a", 0, 0, 0], ["Pa", "2d", 0, 0.5, 0.5], ["Br", "4i", 0.2494, 0, 0.7407], ["Br", "8j", 0.2407, 0.3348, 0.7476]], "relaxed_in": "r²SCAN+rVV10", "starting_structure": "a calculated one from the Open Quantum Materials Database"}}, "values": {"exfoliation_energy_meV_per_Å2": 11.6, "exfoliation_energy_meV_per_atom": 69, "layer_band_gap_eV": 1.18, "layer_gap_is_direct": null, "layer_least_direct_gap_within_one_spin_eV": 1.18, "layer_least_direct_gap_at": "k = (0.5, 0)", "layer_band_gap_hse06_eV": 3.27, "layer_band_gap_with_spin_orbit_eV": 0.97, "layer_ionisation_energy_eV": 5.45, "layer_electron_affinity_eV": 4.27, "layer_magnetic_order": "ferromagnetic", "layer_net_moment_μB_per_formula_unit": 1.0, "layer_thickness_between_outermost_nuclei_Å": 3.88, "layer_strain_when_freed_percent": {"least": -0.1, "greatest": 0.2}, "layer_spacing_in_the_crystal_Å": 5.86, "shortest_contact_between_layers_Å": 3.92}, "ground_state": {"method": "r²SCAN+rVV10", "program": "dft", "energy_above_hull_meV_per_atom": 21, "magnetic_order": "ferromagnetic", "kind_of_order_is_decided_in_this_method": false}, "notes_on_the_results": {"notes": ["The layer's gap comes out indirect, with its valence top at Γ and its conduction bottom at k = (0.5, 0), but by under 0.1 eV, too little for the method to settle.", "In HSE06, by the DFT code, at the same positions and without spin–orbit coupling, the layer's gap is 3.27 eV. The crystal's gap in HSE06 is 3.22 eV.", "In the DFT code's r²SCAN+rVV10, the layer's gap is 0.97 eV with spin–orbit coupling and 1.18 eV without. The run with the coupling was started with the spins along the layer's normal.", "The layer keeps about the crystal's gap, which suggests that its f electrons fill the same orbitals. If they don't, the exfoliation energy may be far off.", "The remaining notes are on the crystal's structure and ground state.", "The ground state's moments on protactinium are the spins alone, without the orbital moments that spin–orbit coupling brings. The real moments on protactinium, and their order, may be quite different, or they may vanish.", "The magnetic order is undecided, since the lowest states are too close to rank with confidence.", "The gap depends on the order: in r²SCAN+rVV10 and on the same k-points, another state, with opposed spins and no net moment, has a gap that is 0.07 eV wider."]}, "run_times": {"this_property": ["r²SCAN+rVV10 single point, 5 runs (8 atoms, spin-polarised): from 16 s to 44 s (both of those: 80 k-points) on 4 vCPUs, summing to 2.9 min.", "r²SCAN+rVV10 single point, 2 runs (8 atoms, 80 k-points, spin-polarised): 11 to 18 s each on 16 vCPUs.", "r²SCAN+rVV10 relaxation in a fixed cell, 5 runs (8 atoms, 16 k-points, spin-polarised, cell with vacuum): from 12 s (2 steps) to 81 s (4 steps) on 16 vCPUs, summing to 2.5 min.", "r²SCAN+rVV10 single point with band energies, 5 runs (8 atoms, spin-polarised, cell with vacuum): from 9 s (8 k-points, bands at 14 k-points) to 18 s (16 k-points, bands at 36 k-points) on 16 vCPUs (AMD EPYC), summing to 71 s.", "HSE06 single point with band energies, 2 runs (8 atoms, 12 k-points, bands at 4 k-points, spin-polarised, cell with vacuum): 4.6 to 5.2 min each on 32 vCPUs (Intel Xeon).", "HSE06 single point with band energies, 2 runs (8 atoms, 3×3×3 k-mesh, bands at 5 k-points, spin-polarised): 70 to 84 s each on 16 vCPUs (AMD EPYC).", "PBEsol+U single point, 4 runs (8 atoms, spin-polarised): from 5 s (8 k-points) to 18 s (4 k-points, cell with vacuum) on 4 vCPUs, summing to 43 s.", "PBEsol+U search for the lowest filling of the orbitals, 2 runs (8 atoms, spin-polarised, light settings): 12 s (8 k-points) and 2.4 min (4 k-points, cell with vacuum) on 4 vCPUs.", "r²SCAN+rVV10+SOC single point with band energies, 2 runs (8 atoms, 8 k-points, cell with vacuum): 16 s (with a search for the band edges over many further k-points) and 84 s (bands at 14 k-points) on 16 vCPUs.", "Together these used 7.9 vCPU-hours."]}}